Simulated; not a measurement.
{"formula": "MgCo2(PO4)2F2", "space_group": "P-1", "property": "effective masses", "method": {"name": "r²SCAN+U without spin–orbit coupling or phonons, as the bare bands' conductivity masses, averaged over each edge's carriers at 300 K", "program": "The DFT code and BoltzTraP2 26.3.1"}, "notes": ["A carrier's mass is the harmonic mean over directions.", "The distance to the next band is the least at one k-point, among the states within 0.1 eV of the edge.", "The moments are held in their order, which a real crystal may have lost at 300 K. Another order, even of nearly the same energy, can halve or double a heavy mass.", "Values are capped at 50 mₑ. A heavier mass is only rough, and the interpolation's noise can make it far too light.", "These masses can depend strongly on the U, and with the same U two codes differed by a quarter in one of our tests. Real carriers in such a crystal may hop as small polarons, which are left out.", "The remaining notes are on the crystal's structure and ground state.", "In our tests on oxides, the gap in r²SCAN with a U missed measured ones by 0.5 eV on average, and was about as often too wide as too narrow.", "r²SCAN+U can choose the wrong magnetic order, or give one to a crystal that really has none."], "caution": "Some of these results are doubtful; see the notes after them.", "structure": {"cell": {"a": 5.094, "b": 5.324, "c": 7.232, "alpha": 110.72, "beta": 108.3, "gamma": 92.15}, "sites": [["Mg", "1a", 0, 0, 0], ["Co", "1c", 0, 0.5, 0], ["Co", "1f", 0.5, 0, 0.5], ["P", "2i", 0.384, 0.5895, 0.7406], ["O", "2i", 0.1777, 0.6695, 0.8643], ["O", "2i", 0.3138, 0.3112, 0.0918], ["O", "2i", 0.3326, 0.2782, 0.6393], ["O", "2i", 0.3361, 0.7322, 0.5897], ["F", "2i", 0.1468, 0.8692, 0.2336]], "relaxed_in": "r²SCAN+U (U = 2.3 eV on Co)", "starting_structure": "a calculated one from the Materials Project"}, "values": {"electron_mass_mₑ": "over 50", "electron_masses_by_direction_mₑ": {"at 22° from [10−1]": 46, "at 12° from b": "over 50", "at 14° from [101]": "over 50"}, "electron_density_of_states_mass_mₑ": 24, "effective_density_of_conduction_states_at_300_K_per_cm3": 3e+21, "distance_to_the_next_conduction_band_of_its_spin_eV": 0.08, "hole_mass_mₑ": 5.9, "hole_masses_by_direction_mₑ": {"at 9° from [01−1]": 2.8, "at 17° from a": 10, "at 8° from [111]": 18}, "hole_density_of_states_mass_mₑ": 8.7, "effective_density_of_valence_states_at_300_K_per_cm3": 6.4e+20, "distance_to_the_next_valence_band_of_its_spin_eV": 0.01}, "ground_state": {"method": "r²SCAN+U", "program": "dft", "energy_above_hull_meV_per_atom": 77, "magnetic_order": "antiferromagnetic", "kind_of_order_is_decided_in_this_method": false}, "notes_on_the_results": {"notes": ["Electrons: 45.7 mₑ at 22° from [10−1], 140 at 12° from b and 230 at 14° from [101], with a harmonic mean of 90. Their density-of-states mass, with all bands and valleys, is 24.2 mₑ. At the edge's own wavevector, the next band of its spin lies 0.10 eV higher. Among the states within 0.1 eV of the edge, that vertical distance falls to about 0.08 eV.", "The gap of these bands, 1.19 eV, is well under HSE06's, 2.42, but HSE06 can overstate the gaps of such compounds, so either may be the nearer.", "The magnetic cell is twice as large as the crystal's primitive cell. That folds the bands, so the next band can be the same one, brought from another wavevector.", "The remaining notes are on the crystal's structure and ground state.", "Learned potentials relaxed some other structures of this formula and put them higher, and DFT didn't calculate them, so one may still be lower."], "on_the_method": {"known_error": "We have no test on magnets or on bands as narrow as its electrons' and holes', whose masses depend strongly on the functional and the U, and whose real carriers often hop as small polarons."}}, "run_times": {"this_property": ["r²SCAN+U single point with band energies, 5 runs (30 atoms, 120 k-points, spin-polarised): from 45 s (bands at 92 k-points) to 1.7 min (bands at 320 k-points) on 16 vCPUs (AMD EPYC), summing to 6.5 min.", "BoltzTraP2, band interpolation and Boltzmann transport (30 atoms, 16 bands, 622 irreducible k-points): 10 s on 4 vCPUs (AMD EPYC).", "Together these used 1.7 vCPU-hours."]}}